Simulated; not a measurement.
{"formula": "C6H4N4O3Zn", "space_group": "P2_1/c", "property": "point defect", "of": {"defect": "C vacancy", "site": ["C", "4e", 0.3161, 0.0552, 0.5295]}, "method": {"name": "HSE06 supercell at one k-point, with the atoms held where r²SCAN+rVV10 left them after a search in PBEsol, and corrected for its size", "program": "VASP 6.6.1, with our DFT code for the band gap and the permittivities, and pydefect 0.10.1 for the correction"}, "notes": ["The remaining notes are on the crystal's structure and ground state.", "r²SCAN makes azides too stable beside N₂. So an azide can seem stable though the real one would release energy by giving off N₂.", "The gap in r²SCAN+rVV10 is typically 20 to 30% too narrow, by our tests."], "caution": "Some of these results are doubtful; see the notes after them.", "values": {"stable_charges": null, "transition_levels": null}, "structure": {"cell": {"a": 8.023, "b": 6.039, "c": 15.501, "beta": 99.05}, "sites": [["Zn", "4e", 0.0827, 0.0982, 0.2287], ["C", "4e", 0.1175, 0.6396, 0.9123], ["C", "4e", 0.1983, 0.7058, 0.5627], ["C", "4e", 0.2103, 0.6235, 0.0042], ["C", "4e", 0.3161, 0.0552, 0.5295], ["C", "4e", 0.397, 0.6174, 0.1684], ["C", "4e", 0.41, 0.0563, 0.6126], ["O", "4e", 0.0068, 0.7109, 0.3964], ["O", "4e", 0.1616, 0.5051, 0.8585], ["O", "4e", 0.2884, 0.5469, 0.699], ["N", "4e", 0.1285, 0.0899, 0.7757], ["N", "4e", 0.2472, 0.0575, 0.8327], ["N", "4e", 0.291, 0.7124, 0.6431], ["N", "4e", 0.3609, 0.022, 0.8852], ["H", "4e", 0.1207, 0.56, 0.5482], ["H", "4e", 0.3265, 0.1884, 0.484], ["H", "4e", 0.4689, 0.63, 0.2333], ["H", "4e", 0.4964, 0.1898, 0.634]], "relaxed_in": "r²SCAN+rVV10", "starting_structure": "a measured one from the Crystallography Open Database"}, "ground_state": {"method": "r²SCAN+rVV10", "program": "our DFT code", "energy_above_hull_meV_per_atom": 365, "magnetic_order": "none"}, "notes_on_the_results": {"notes": ["Charges from +2 to −4 were calculated, in a supercell of 144 atoms whose images lie 10.0 Å apart. There, at one mean-value k-point, away from Γ, VASP relaxed 19 defect structures with PBEsol, and then, with r²SCAN+rVV10, the best at each charge that the defect held. A relaxation stops, often at its first step in the second functional, once it is predicted to gain under 4 meV more in the first or 8 meV in the second, and that gain is counted. One that runs out of steps may have up to 50 meV left. The size correction (after Kumagai and Oba) uses a static permittivity of 3.8 to 5.2 by axis. Of three sites it is on the one that is lowest at a charge of −2, by 1.42 and 1.76 eV in PBEsol. Its other charges were started only there, and on another site its levels may differ. Of the six sites that C has, only three were calculated.", "VASP then ran HSE06 on four of the defect's structures and on the perfect cell, with the atoms held. Those are the states that were stable in r²SCAN or might become so, and the hybrid hasn't tested any other charge. The valence-band top is the perfect cell's highest level, moved by r²SCAN's step from its k-point to the true top, and the gap of 4.2 eV is HSE06's by our DFT code.", "Its levels in HSE06 aren't settled, since not every run finished soundly.", "Counting from the valence-band top, the study from r²SCAN+rVV10's energies, in the same gap, has (+1/0) at 1.33 eV; (0/−2) unsettled at 3.48 eV. Not all of that study's levels are settled.", "These further numbers aren't settled. By HSE06's own states, at +1, 0 and −2, (+1/0) lies 1.34 eV above the valence-band top, and (0/−2) lies 0.59 eV below the conduction-band bottom."], "on_the_method": {"known_error": "This sort of defect wasn't checked systematically, but donors' levels deeper than 0.1 eV were 0.3 eV from measured ones on average, and anion vacancies' 0.5 eV."}}, "run_times": {"this_property": ["Our DFT code, r²SCAN single point, 2 runs (72 atoms): 9 s (12 k-points) and 19 s (48 k-points) on 16 vCPUs (AMD EPYC).", "Our DFT code, r²SCAN single point with band energies, 4 runs (72 atoms): from 14 s (32 k-points, bands at 4 k-points) to 33 s (12 k-points, bands at 61 k-points) on 16 vCPUs (AMD EPYC), summing to 99 s.", "Our DFT code, HSE06 single point with band energies (72 atoms, 9 k-points, bands at 5 k-points): 7.0 min on 16 vCPUs (AMD EPYC).", "Our DFT code, r²SCAN DFPT Γ-point phonons, permittivity and Born charges with their ground state (72 atoms, 12 k-points, further k-points of its own for the field's response): 4.0 min on 16 vCPUs (AMD EPYC).", "pydefect, finite-size charge corrections, 52 runs: 2 to 10 s each on 4 vCPUs, summing to 3.1 min.", "Its runs, timed or not, include those on the perfect crystal, and the semilocal search for the defect's structures."]}}